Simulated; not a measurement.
{"formula": "MgP2O6", "space_group": "C2/c", "property": "point defect", "of": {"defect": "Mg vacancy", "site": ["Mg", "4c", 0.25, 0.25, 0]}, "method": {"name": "HSE06 supercell at one k-point, with the atoms held where r²SCAN left them after a search in PBEsol, and corrected for its size", "program": "VASP 6.6.1, with our DFT code for the band gap and the permittivities, and pydefect 0.10.1 for the correction", "known_error": "This sort of defect wasn't checked systematically, but donors' levels deeper than 0.1 eV were 0.3 eV from measured ones on average, and anion vacancies' 0.5 eV; it binds localised holes less deeply than our study in r²SCAN, by up to 2 eV in the widest gaps."}, "notes": ["Only the nearest neighbours are listed, so longer bonds may be left out.", "The remaining notes are on the crystal's structure and ground state.", "The gap in r²SCAN is typically 20 to 30% too narrow, by our tests."], "caution": "Some of these results are doubtful; see the notes after them.", "values": {"host_band_gap_eV": 7.74, "stable_charges": null, "transition_levels": [{"charges": "+2/-1", "above_valence_band_eV": null, "below_conduction_band_eV": null}, {"charges": "-1/-2", "above_valence_band_eV": 1.88, "below_conduction_band_eV": 5.86}]}, "structure": {"cell": {"a": 11.749, "b": 8.261, "c": 9.982, "beta": 119.04}, "sites": [["Mg", "4c", 0.25, 0.25, 0], ["Mg", "4e", 0, 0.5526, 0.25], ["P", "8f", 0.0088, 0.2383, 0.4768], ["P", "8f", 0.1972, 0.0096, 0.6967], ["O", "8f", 0.0289, 0.3809, 0.4033], ["O", "8f", 0.0493, 0.2588, 0.9185], ["O", "8f", 0.0759, 0.1072, 0.1517], ["O", "8f", 0.1444, 0.146, 0.5665], ["O", "8f", 0.2016, 0.4191, 0.8246], ["O", "8f", 0.2333, 0.0795, 0.8474]], "relaxed_in": "r²SCAN", "starting_structure": "a calculated one from the Materials Project"}, "ground_state": {"method": "r²SCAN", "program": "our DFT code", "energy_above_hull_meV_per_atom": 0, "magnetic_order": "none"}, "notes_on_the_results": {"notes": ["Charges from +4 to −2 were calculated, in a supercell of 108 atoms whose images lie 10.0 Å apart. There, at one mean-value k-point, away from Γ, VASP relaxed 55 defect structures with PBEsol, and then, with r²SCAN, the best at each charge that the defect held. A relaxation stops, often at its first step in the second functional, once it is predicted to gain under 4 meV more in the first or 8 meV in the second, and that gain is counted. One that runs out of steps may have up to 50 meV left. The size correction (after Kumagai and Oba) uses a static permittivity of 4.6 to 6.0 by axis. Of two sites it is on the one that is lowest at a charge of −2, by 0.27 eV in PBEsol. Its other charges were started only there, and on another site its levels may differ.", "VASP then ran HSE06 on three of the defect's structures and on the perfect cell, with the atoms held. Those are the states that were stable in r²SCAN or might become so, and the hybrid hasn't tested any other charge. The valence-band top is the perfect cell's highest level, moved by r²SCAN's step from its k-point to the true top, and the gap of 7.7 eV is HSE06's by our DFT code.", "As the Fermi level rises through the gap, the defect's charge seems to go from +2 to −1, then −2. (+2/−1) isn't settled: at a charge of +1, its electron might trap itself in so polar a crystal, and no distortion that would trap it was calculated. The charge of +2 may not be stable at all, since the state at a charge of 0 may lie lower. The charge of −1 may not be stable at all, since the state at a charge of +1 may lie lower. (−1/−2) lies 1.88 eV above the valence-band top and 5.86 eV below the conduction-band bottom.", "Counting from the valence-band top, the study from r²SCAN's energies, in the same gap, has (+2/0) not settled; (0/−1) not settled; (−1/−2) at 3.10 eV. That study's energy at a charge of −1 isn't plain r²SCAN's, whose self-interaction tends to spread a carrier. The trapped hole's energy is taken from its orbital, as calculated in the same structure without that carrier. Not all of that study's levels are settled.", "At a charge of −2, its 6 nearest O (at first 2.01 to 2.09 Å away) move about 0.2 Å outwards. At a charge of −1, with one unpaired electron and 78% of the atoms' spin on one O, its 6 nearest O (at first 2.01 to 2.09 Å away) move by up to 0.3 Å outwards. At a charge of +2, one O atom nearby moves 1.9 Å, into the empty site, and then has 2 O at 1.44 to 1.53 Å.", "At a charge of +2, HSE06 leaves a force of 1.2 eV/Å, net of any in the perfect cell, on an atom, so that state might gain up to some tenths of an eV by relaxing. With self-interaction taken out, the study in r²SCAN traps a hole 3.10 eV from the valence-band top, at a charge of −1. Methods can differ by half an eV or more on such a carrier, even on one structure.", "At a charge of +2 at least one starting structure didn't settle, or rearranged the whole cell, and is left out. At a charge of 0 or above, the vacancy's holes can bond the anions around it in many ways. So further starting structures brought those anions together, or moved one towards the empty site. The most promising new structures, if any, were also relaxed in r²SCAN, and count where it finds them clearly lower. A still lower one isn't ruled out.", "These further numbers aren't settled. By HSE06's own states, at +2, −1 and −2, (+2/−1) lies 0.59 eV above the valence-band top.", "HSE06 often makes so wide a gap too narrow, by a few tenths of an eV or, in the widest, by over 2 eV, so levels may lie further from one edge or both than is given, and one just inside the true gap may be missed.", "Another form of this crystal is 2 meV per atom lower, so this one may be unstable to a distortion that this supercell can't hold."]}, "run_times": {"this_property": ["Our DFT code, r²SCAN single point (36 atoms, 30 k-points): 37 s on 4 vCPUs (AMD EPYC).", "Our DFT code, HSE06 single point with band energies (36 atoms, 16 k-points, bands at 1 k-point): 1.8 min on 16 vCPUs (AMD EPYC).", "Our DFT code, r²SCAN single point with band energies (36 atoms, 48 k-points, bands at 4 k-points): 10 s on 16 vCPUs (AMD EPYC).", "Our DFT code, r²SCAN DFPT Γ-point phonons, permittivity and Born charges with their ground state (36 atoms, 30 k-points, further k-points of its own for the field's response): 94 s on 16 vCPUs (AMD EPYC).", "pydefect, finite-size charge corrections, 62 runs: 2 to 8 s each on 4 vCPUs, summing to 2.8 min.", "Its runs, timed or not, include those on the perfect crystal, and the semilocal search for the defect's structures."]}}